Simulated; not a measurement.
{"formula": "Ti4MoCo5", "space_group": "P4/mmm", "property": "Bader charges", "method": {"name": "r²SCAN, with Bader's analysis of the density", "program": "our DFT code", "known_error": "In our tests on over 100 crystals, our DFT code's and VASP's mean charges of an element differed by 0.01 e in the median, and by about 0.3 e at most, in perchlorates, where our DFT code's match a calculation with all the electrons."}, "notes": ["Sites are numbered by element in the order of the structure's list, and are given only where an element's atoms differ by 0.05 e or more.", "A Bader charge is not an oxidation state: in a salt it's usually smaller, and in an alloy it also counts how the atoms share the space.", "Our own script averages the atoms' charges, and gives any maximum of the density on a bond between two like atoms of a non-metal or metalloid to those atoms.", "Electrons between the atoms, as in an electride, count as an atom's unless the density has a maximum there.", "The remaining notes are on the crystal's structure and ground state.", "r²SCAN puts the magnetic metals Cr, Fe and Co too low in energy beside many of their compounds, so one that has been made can seem unstable, most of all where that element is among its competing phases.", "r²SCAN can give a metal moments that are too large, or that the real one lacks, and can choose the wrong order."], "structure": {"cell": {"a": 2.996, "c": 14.894}, "sites": [["Ti", "2g", 0, 0, 0.2001], ["Ti", "2g", 0, 0, 0.3999], ["Mo", "1a", 0, 0, 0], ["Co", "1d", 0.5, 0.5, 0.5], ["Co", "2h", 0.5, 0.5, 0.1006], ["Co", "2h", 0.5, 0.5, 0.299]], "relaxed_in": "r²SCAN", "starting_structure": "a calculated one from the Alexandria database"}, "values": {"mean_charges_e": {"Ti": 1.33, "Mo": 0.28, "Co": -1.12}, "charges_of_unlike_sites_e": {"Co1": -1.32, "Co2": -0.8, "Co3": -1.33}, "mean_basin_volumes_Å3": {"Ti": 9.9, "Mo": 15.2, "Co": 15.8}}, "ground_state": {"method": "r²SCAN", "program": "our DFT code", "energy_above_hull_meV_per_atom": 32, "magnetic_order": "ferromagnetic"}, "run_times": {"this_property": ["Our DFT code, r²SCAN single point with Bader charges (10 atoms, 676 k-points, spin-polarised): 89 s on 4 vCPUs (AMD EPYC)."]}}